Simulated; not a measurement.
{"stack_from_the_bottom_up": "C54 TiSi2(001) | about 12 C atoms per nm² | C54 TiSi2(001)", "subject": "The electrical resistance and the adhesion of a join that holds foreign atoms, such as an etch, a precursor or the air leaves, as at the floor of a via in a chip's wiring.", "series": ["Conductors on both sides of about 12 C atoms per nm² (what changes is the conductor)", "C between two crystals of C54 TiSi2(001) (what changes is its amount)", "About 12 foreign atoms per nm² between two crystals of C54 TiSi2(001) (what changes is their element)"], "method": {"structure": "Plane-wave PAW r²SCAN in our DFT code, at 0 K, with a smooth cutoff centred on 450 eV and no spin–orbit coupling. The slab has 97 atoms and 59 Å², with vacuum beyond it and a dipole correction. Its crystals share one plane lattice, at which each bulk was relaxed along the normal. Each lead's outer planes keep that bulk's spacing, and the upper ones move as one block. The rest was relaxed with 12 k-points in the plane and 0.2 eV of Gaussian smearing, without spin.", "search": "The learned potentials PET-MAD-XS and PET-MAD proposed forms, in 2,745 relaxations and short anneals. Those varied each crystal's translation and twin, the foreign atoms' places, those of a compound's unlike atoms, and the number of each lead's atoms at its face (by whole formula units), which come from or go to its bulk. The first, independent searches ended 0.11, 0.16, 0.19 and 0.26 J/m² over PET-MAD's lowest, and others went on from their forms, so a lower one may well exist. r²SCAN relaxed 13 forms, and the lowest that kept both leads' crystals whole is given. The faces, their orientation and the repeat were chosen, and the foreign atoms were kept at the join and from forming a gas's molecules, so their loss wasn't tried.", "resistance": "Landauer transmission at zero bias between two semi-infinite perfect crystals, from plane-wave PAW DFT in our DFT code, in r²SCAN, PBEsol and LAK (the meta-GGA of Lebeda, Aschebrock and Kümmel), all on one structure. The junction's potential comes from a slab of 196 atoms, with about 15 Å or more of each crystal, k-points that span 38 Å or more, a Gaussian smearing of 0.1 eV and no search for lower electronic states. Each crystal's potential comes from a bulk run of its own. The plane waves fade out smoothly around 390 eV in r²SCAN, 390 eV in PBEsol and 570 eV in LAK. The conductance per area, G, is averaged over the electrons' energies at 300 K, with the atoms at rest, and is summed over 100 inequivalent k-points in r²SCAN, on a fixed mesh of 14×14. With G₁ and G₂ the perfect crystals' ballistic conductances, the specific resistance is 1/G − (1/G₁ + 1/G₂)/2, a formula that takes the arriving electrons' directions to be randomised. 1 fΩ m² is 10⁻¹⁵ Ω m².", "adhesion": "The work of separation is the least that was found for a cut at the join, with the foreign atoms free to take any place on either face, so a fast crack may need more. The leads' atoms only relax after each such move, though that can rebuild a face. None comes from or goes to the bulk on parting, so the faces keep any vacancies of the join. The potentials relaxed 1,052 partings, and r²SCAN their best 6. Those came from two independent searches, whose works differed by 0.03 J/m² (1.2%). They tried other places for the foreign atoms only in cuts that ran among them or within about a plane of the nearest, though then from any depth, and only relaxed the other cuts. Each half keeps the stack's plane lattice, and was shaken and relaxed by r²SCAN, with no other search for reconstructions. The energies are single points with 28 k-points and 0.15 eV of smearing, extrapolated to none, each with a search for lower electronic states, which tries other magnetic orders in r²SCAN only. PBEsol and RPBE use r²SCAN's structures, scaled evenly to their own mean volume of the two leads."}, "checks_and_errors": {"resistance": "This method missed its lab check. On sharp joins of 27 pairs of elemental metals, the main method differed from the resistances measured in cold, mostly sputtered multilayers by a factor of 1.8 on average, with 16 too high, and several off by over threefold. A magnet counted by a quarter of the sum of its two spins' resistances. Without the 4 pairs that mix most in those samples the mean factor was 1.6. Where two pairs' measurements differ by over 75%, it ordered them rightly 83% of the time. Through a layer of h-BN it was many orders of magnitude under the one measurement, whose transferred sheet may not have been in clean contact. We found no usable measurement for a conducting liner, a residue or a compound's join. As a second code, SIESTA with TBtrans repeated 88 of our smaller junctions in PBEsol, on the same structures and by the same formula. Of those, 53 had a liner or residue, and 81 were drawn at random. It gave no result on 2 more. It hadn't finished 2 more. Our DFT code's whole resistance differed from SIESTA's by a median 1.9%, and by at most 17%.", "adhesion": "Works of adhesion missed our lab check, on 12 similar pairs, nearly all with Cu. Clean cells at 0 K differed from the measurements, most of which were made hot, by 99% of their size on average (10 too high).", "our_tests_of_these_stacks": "In 12 stacks, longer leads with refined k-points moved the resistance by under 4%, but by 9% through graphene. In eight, denser k-points moved the work by under 1%. The structure is far less sure. Nearly tied forms have differed twofold in resistance. In ten such joins a repeat of 1.6 to 2 times the area, with nearly the same amount, changed the resistance by a median 11% and by up to 33%. It changed the work by a median 11% and by up to 43%, except that the weakest join's doubled. Those changes include any misses of the searches. In 12 drawn at random, a search of twice the effort from another seed ended over 0.01 J/m² lower twice and higher twice, by up to 0.09 J/m² (about 4% of a typical work). ", "limits": "A join with foreign atoms is in the lowest form that was found with the conductors' faces free to rearrange, and not as a process would leave it. Leads of one conductor are aligned or twinned, so their clean join has no ordinary grain boundary and little or no resistance, whereas two conductors' has its own. The repeat is too small for wide islands. Semilocal functionals can make an oxide or a halide conduct too well."}, "layers_in_r²SCAN": {"lower TiSi2": {"crystal": "C54", "axes_of_its_indices_A": [4.8, 8.2, 8.5], "surface_cells": 3, "principal_strains_in_the_plane_percent": [0.0, 0.0], "strain_along_the_normal_percent": 0.0}, "C": {"atoms": {"C": 7}, "atoms_per_nm2": 11.9, "range_of_their_heights_A": 2.85}, "upper TiSi2": {"crystal": "C54", "axes_of_its_indices_A": [4.8, 8.2, 8.5], "surface_cells": 3, "principal_strains_in_the_plane_percent": [0.0, 0.0], "strain_along_the_normal_percent": 0.0, "least_angle_between_its_closest_rows_and_those_of_the_crystal_below_deg": 0}, "the_conductor's_atoms_at_the_join_beyond_two_perfect_faces": 0}, "resistance": {"by_method": {"r²SCAN": {"specific_resistance_fOhm_m2": 2.49, "conductance_per_fOhm_m2": 0.23, "perfect_crystal's_ballistic_conductance_per_fOhm_m2": 0.539, "percent_of_channels_reflected": 57.3, "change_in_the_resistance_on_every_other_k_point_percent": 0.4}, "PBEsol": {"specific_resistance_fOhm_m2": 2.48, "conductance_per_fOhm_m2": 0.2302, "perfect_crystal's_ballistic_conductance_per_fOhm_m2": 0.538, "percent_of_channels_reflected": 57.2, "change_in_the_resistance_on_every_other_k_point_percent": -0.5}, "LAK": {"specific_resistance_fOhm_m2": 2.47, "conductance_per_fOhm_m2": 0.2316, "perfect_crystal's_ballistic_conductance_per_fOhm_m2": 0.543, "percent_of_channels_reflected": 57.3, "change_in_the_resistance_on_every_other_k_point_percent": 0.8}}, "range_across_methods_as_percent_of_their_mean": 0.7, "what_it_adds_to_a_via_of_10_by_10_nm_in_r²SCAN_ohm": 24.9}, "adhesion": {"the weakest cut": {"work_of_separation_J_m2": {"r²SCAN": 2.56, "PBEsol": 3.07, "RPBE": 2.03}, "C_atoms_on_each_half": {"lower": 4, "upper": 3}, "outer_layers_of_each_relaxed_half_ending_at_its_face": {"lower": "6 Si + 3 Ti / 4 Si + 3 Ti + 2 C / 2 C + 2 Si (over 0.7 Å)", "upper": "6 Si + 3 Ti / 6 Si + 3 C + 3 Ti"}, "work_functions_of_the_parted_faces_in_r²SCAN_eV": {"lower half": 4.66, "upper half": 4.09}}}, "other_low_forms": [{"r²SCAN_energy_over_the_given_form_J_m2": 0.107, "r²SCAN_specific_resistance_fOhm_m2": 2.33}], "with_copper_for_comparison": {"Cu(111) | about 12 C atoms per nm² | Cu(111)": {"specific_resistance_fOhm_m2": {"r²SCAN": 0.828, "PBEsol": 0.806, "LAK": 0.855}, "work_of_separation_J_m2": {"r²SCAN": 2.26, "PBEsol": 2.6, "RPBE": 1.45}, "notes": ["On parting, 10 Cu of the leads moved by over 1 Å (up to 2.8), and the work includes whatever that rebuilding gains."]}}, "bonds_and_charges_in_r²SCAN": {"C": {"its_atoms": {"C": {"atoms": 7, "mean_bader_charge_e": -2.63}}, "their_neighbours": {"C-C": {"shortest_A": 2.81}, "C-Si": {"shortest_A": 1.81, "within_2.24_A": {"for_each_atom": 3.1, "mean_A": 1.9}}, "C-Ti": {"shortest_A": 2.27, "within_2.65_A": {"for_each_atom": 3.0, "mean_A": 2.49}}}, "the_leads'_atoms_within_its_range_of_heights": {"Ti": {"atoms": 3, "mean_bader_charge_e": 1.34}, "Si": {"atoms": 6, "mean_bader_charge_e": 0.89}}, "the_leads'_atoms_that_it_touches_beyond_that_range": {"Si": {"atoms": 8, "mean_bader_charge_e": 0.48}, "Ti": {"atoms": 4, "mean_bader_charge_e": 1.33}}}, "the leads' deeper relaxed planes": {"lower TiSi2": {"Si": {"atoms": 12, "mean_bader_charge_e": -0.63}, "Ti": {"atoms": 6, "mean_bader_charge_e": 1.24}}, "upper TiSi2": {"Ti": {"atoms": 5, "mean_bader_charge_e": 1.23}, "Si": {"atoms": 10, "mean_bader_charge_e": -0.62}}}, "net_bader_charge_e_per_nm2": {"C": -31.2}}, "notes": ["From the bottom up, the repeat's layers of atoms around the C are 6 Si + 3 Ti / 6 Si + 3 Ti / 3 C / 3 C / 6 Si + 3 Ti / 1 C / 6 Si + 3 Ti / 6 Si + 3 Ti, with 2.2, 0.9, 0.8, 0.9, 1.1, 1.2 and 2.1 Å between their mean heights. The plane there that the fewest bonds between the leads' atoms cross has 2% as many as in the lower crystal, counting a bond as fading from 2.62 to 2.93 Å.", "On parting, 1 Si of the leads moved by over 1 Å (up to 1.4), and the work includes whatever that rebuilding gains."], "structure": {"about": "The relaxed slab. Its first 18 atoms and its next 18 are perfect crystal, which the lower and the upper lead continue.", "cell_A": [[8.2279, 0.0, 0.0], [-4.1139, 7.1682, 0.0], [0.0, 0.0, 36.0]], "atoms_A": [["Si", 2.777, 4.779, 8.63], ["Si", -1.337, 2.389, 8.63], ["Si", 2.777, 0.0, 8.63], ["Si", 1.337, 2.389, 8.63], ["Si", 5.451, 0.0, 8.63], ["Si", 5.451, 4.779, 8.63], ["Ti", 0.0, 4.779, 8.63], ["Ti", 4.114, 2.389, 8.63], ["Ti", 0.0, 0.0, 8.63], ["Si", 3.394, 3.584, 6.5], ["Si", 7.508, 1.195, 6.5], ["Si", -0.72, 5.973, 6.5], ["Si", 0.72, 3.584, 6.5], ["Si", 4.834, 1.195, 6.5], ["Si", -3.394, 5.973, 6.5], ["Ti", 2.057, 5.973, 6.5], ["Ti", -2.057, 3.584, 6.5], ["Ti", 2.057, 1.195, 6.5], ["Ti", 3.368, 1.208, 24.291], ["Ti", 3.368, 5.987, 24.291], ["Ti", -0.746, 3.598, 24.291], ["Si", -2.083, 5.987, 24.291], ["Si", 2.031, 3.598, 24.291], ["Si", 6.145, 1.208, 24.291], ["Si", 0.591, 5.987, 24.291], ["Si", 4.705, 3.598, 24.291], ["Si", 0.591, 1.208, 24.291], ["Ti", 1.311, 0.014, 26.421], ["Ti", 1.311, 4.792, 26.421], ["Ti", 5.425, 2.403, 26.421], ["Si", -1.466, 4.792, 26.421], ["Si", 2.648, 2.403, 26.421], ["Si", 6.762, 0.014, 26.421], ["Si", 4.088, 0.014, 26.421], ["Si", 4.088, 4.792, 26.421], ["Si", -0.026, 2.403, 26.421], ["Si", -0.893, 6.115, 14.887], ["Si", 3.258, 3.731, 14.934], ["Si", 7.342, 1.292, 14.878], ["Si", -3.342, 5.825, 15.217], ["Si", 0.814, 3.488, 15.169], ["Si", 4.878, 1.06, 15.207], ["Ti", 2.001, 1.193, 15.092], ["Ti", 2.004, 5.976, 15.095], ["Ti", 6.162, 3.553, 15.118], ["Si", 2.814, 2.39, 12.913], ["Si", 2.804, 7.141, 12.887], ["Si", -1.309, 4.758, 12.9], ["Si", 1.324, 0.016, 12.901], ["Si", 1.333, 4.802, 12.902], ["Si", 5.437, 2.409, 12.902], ["Ti", 0.03, 2.424, 12.888], ["Ti", 4.14, 0.037, 12.882], ["Ti", 4.142, 4.811, 12.887], ["Si", 3.387, 1.203, 10.767], ["Si", 3.395, 5.973, 10.761], ["Si", -0.722, 3.584, 10.765], ["Si", 0.721, 1.185, 10.782], ["Si", 0.718, 5.967, 10.779], ["Si", 4.836, 3.575, 10.782], ["Ti", 2.052, 3.584, 10.783], ["Ti", 6.166, 1.195, 10.777], ["Ti", -2.061, 5.972, 10.78], ["Ti", 1.344, 4.825, 17.792], ["Ti", 5.41, 2.457, 17.815], ["Ti", 1.317, 0.055, 17.811], ["Si", 2.877, 2.356, 17.695], ["Si", 2.857, 7.075, 17.677], ["Si", -1.216, 5.068, 17.517], ["Si", 3.91, 4.906, 17.972], ["Si", -0.349, 2.245, 17.58], ["Si", 3.915, 0.163, 17.972], ["Ti", 3.373, 3.574, 19.99], ["Ti", 7.493, 1.214, 19.959], ["Ti", -0.737, 5.933, 19.982], ["Si", 2.045, 1.249, 19.977], ["Si", 2.05, 6.055, 19.982], ["Si", 5.994, 3.519, 20.129], ["Si", 4.725, 1.172, 20.013], ["Si", 4.732, 5.987, 19.999], ["Si", 0.758, 3.71, 20.105], ["Ti", 1.306, 2.398, 22.151], ["Ti", 5.429, 0.012, 22.159], ["Ti", 5.43, 4.8, 22.161], ["Si", 2.631, 0.016, 22.114], ["Si", 2.634, 4.805, 22.122], ["Si", 6.791, 2.392, 22.139], ["Si", 4.108, 2.401, 22.154], ["Si", -0.007, 0.02, 22.129], ["Si", -0.034, 4.792, 22.157], ["C", 1.267, 2.509, 16.817], ["C", 5.344, 4.805, 16.84], ["C", 5.346, 0.052, 16.834], ["C", 4.013, 2.47, 16.021], ["C", -0.117, 4.864, 15.994], ["C", -0.767, 3.684, 18.84], ["C", 8.121, 0.08, 16.01]]}, "run_times": ["r²SCAN relaxation of a bulk crystal, in our DFT code (6 atoms): 24 s on 16 vCPUs (AMD EPYC).", "r²SCAN relaxation of the bulk crystals on their common plane lattice, in our DFT code (6 atoms): 42 s on 16 vCPUs (AMD EPYC).", "search for the stack's forms with the learned potentials PET-MAD-XS and PET-MAD, 13 runs (97 atoms): 970 to 2,653 s each on 16 vCPUs (AMD EPYC, Intel Xeon).", "r²SCAN relaxation of the stack, in our DFT code, 13 runs (94 to 106 atoms): 134 to 512 s each on 16 vCPUs (AMD EPYC, Intel Xeon).", "r²SCAN single point of a strained bulk crystal, in our DFT code (6 atoms): 46 s on 16 vCPUs (AMD EPYC).", "r²SCAN single point, in our DFT code, 4 runs (48 to 97 atoms): 562 to 1,038 s each on 16 vCPUs (AMD EPYC, Intel Xeon).", "search for the weakest cut with the learned potentials PET-MAD-XS and PET-MAD, 2 runs (97 atoms): 301 to 615 s each on 16 vCPUs (AMD EPYC).", "r²SCAN relaxation of one of the parted halves, in our DFT code, 12 runs (39 to 58 atoms): 29 to 86 s each on 16 vCPUs (AMD EPYC, Intel Xeon).", "PBEsol relaxation of a bulk crystal, in our DFT code (6 atoms): 32 s on 16 vCPUs (AMD EPYC).", "PBEsol single point, in our DFT code, 3 runs (48 to 97 atoms): 150 to 592 s each on 16 vCPUs (AMD EPYC, Intel Xeon).", "RPBE relaxation of a bulk crystal, in our DFT code (6 atoms): 37 s on 16 vCPUs (AMD EPYC).", "RPBE single point, in our DFT code, 3 runs (48 to 97 atoms): 189 to 426 s each on 16 vCPUs (AMD EPYC, Intel Xeon).", "r²SCAN transmission in our DFT code, 2 runs (196 atoms): 1,367 to 1,430 s each on 32 vCPUs (Intel Xeon).", "PBEsol transmission in our DFT code (196 atoms): 686 s on 32 vCPUs (AMD EPYC).", "LAK transmission in our DFT code (196 atoms): 1,986 s on 32 vCPUs (AMD EPYC 9755)."]}